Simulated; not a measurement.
{"material": "amorphous Hf₀.₈Mg₀.₂O₁.₈ on monolayer MoSe₂", "family": "amorphous insulators on monolayer channels", "design": {"channel": "MoSe2", "host": "Hf", "guest": "Mg", "share": 0.2, "nitrogen": 0}, "what": "one periodic stack of amorphous Hf₀.₈Mg₀.₂O₁.₈ and monolayer MoSe₂, with two interfaces", "formula": "Hf36Mg9Mo12H8O85Se24", "method": "A stack is periodic, with one perfect trigonal prismatic sheet of 12 formula units between the two faces of a film of the insulator. The film was melted and quenched alone by the learned potential PET-MAD, with every mass set to 25 u, and four hydrogens on each face, which extra anions balance (two H₂O in an oxide). Restraints kept it within 21 Å, the anions apart, and each hydrogen on an anion near its face. That potential, with D3's dispersion, laid the sheet on the film and set the stack's height. Then r²SCAN+rVV10 relaxed its atoms for up to about eight steps at Γ, and r²SCAN at one other k-point lined up the sheet and the film's middle by the potentials at their atoms. The insulator's edges are medians over 6 cells of the glass alone, which PET-MAD quenched and r²SCAN relaxed. They are from PBE0 with 1/ε∞ of exact exchange, in one snapshot of PET-MAD's zero-point and 300 K vibrations. The sheet is cut from the 2H crystal, as r²SCAN+rVV10 relaxes that. Its edges are the free sheet's in HSE06, each moved as spin–orbit coupling moves r²SCAN's. The code is our DFT code, but for the crystal, the spin–orbit shifts and the glass's ε∞, which are VASP's.", "check_against_measurements": {"summary": "This method failed its check, against 20 barriers for holes by photoemission on MoS₂ and WS₂ of one or more layers. A change of insulator was 1.31 eV off (root mean square), where 0.5 was allowed and predicting no change gives 1.28. The values were 1.0 eV off, and the worst, one each of TiO₂ and ZnO, 2.5 eV. Three changes of channel on silica were 0.95 eV off, against 0.57. Six conduction edges by internal photoemission were from 0.4 eV too low to 1.4 eV too high. These figures are from before hydrogen was tethered to the anions in the melt. The channel's gap, which the barrier for electrons subtracts, is unchecked, as are the density, the permittivity and the bonds.", "properties": {}}, "caveats": ["The barriers rest on the dipoles of the film's faces, which the potential and the assumed amount of hydrogen set, and the standard errors leave that out. The potential feels no long-range field, and nothing keeps a film unpolarised. So a stack's barriers are for the film's middle, between faces whose own can differ by 2 eV. An insulator that is grown on a sheet may meet it quite differently, and its screening of the sheet's gap isn't included.", "A stack has a gap if r²SCAN gives it over 0.3 eV at its one k-point. The others are averaged in, and the mean is unsound if they are the majority.", "By our own rule, a cell is partly crystallised if its cations' strongest Bragg peak is over half a perfect crystal's. Glassy ones have 0.15 to 0.4 of it, and some lie between.", "The hybrid's gaps of these glasses can miss those of real films by about 2 eV either way. Silica's is 9.9 eV against a measured 8.9 (Afanas'ev and Stesmans, 2000).", "The quick quench leaves defects in some films, such as molecules of water, or silicon with under four anions."], "this_stack": {"electron_barrier_ev": 2.236, "hole_barrier_ev": 2.154, "r2scan_gap_at_one_k_point_ev": 2.003}, "mean_of_all_stacks": {"electron_barrier_ev": 2.124, "hole_barrier_ev": 2.266, "percent_with_a_gap": 100.0}, "partly_crystallised": false, "strongest_bragg_peak_of_the_cations": 0.344, "closest_pair_across_without_hydrogen": {"atoms": "Se–O", "angstrom": 2.95}, "hydrogens_on_no_anion": 0, "oxygens_with_two_or_more_hydrogens": 1, "quench_ps": 14.4, "structure_from_learned_potential": {"lattice_angstrom": [[11.46, 0.0, 0.0], [-5.73, 9.924, 0.0], [0.0, 0.0, 26.27]], "sites_fractional": [["Mo", 0.1471, 0.6581, 0.0651], ["Se", 0.8132, 0.3254, 0.0019], ["Se", 0.8148, 0.3246, 0.1279], ["Mo", 0.3146, 0.9919, 0.0653], ["Se", 0.9803, 0.6588, 0.0026], ["Se", 0.981, 0.6573, 0.1288], ["Mo", 0.147, 0.1582, 0.0646], ["Se", 0.8141, 0.8234, 0.0042], ["Se", 0.8134, 0.8247, 0.1286], ["Mo", 0.3137, 0.493, 0.0638], ["Se", 0.9801, 0.1571, 0.0016], ["Se", 0.9815, 0.1596, 0.1279], ["Mo", 0.4816, 0.8252, 0.0651], ["Se", 0.1463, 0.4923, 0.0011], ["Se", 0.146, 0.49, 0.1265], ["Mo", 0.4809, 0.3249, 0.0649], ["Se", 0.1472, 0.9904, 0.0024], ["Se", 0.1489, 0.9938, 0.1285], ["Mo", 0.6464, 0.6565, 0.0656], ["Se", 0.3142, 0.3247, 0.0013], ["Se", 0.3132, 0.328, 0.126], ["Mo", 0.8145, 0.9923, 0.0656], ["Se", 0.4826, 0.6597, 0.0016], ["Se", 0.48, 0.6576, 0.1275], ["Mo", 0.6481, 0.1583, 0.065], ["Se", 0.3146, 0.8253, 0.0023], ["Se", 0.3145, 0.8245, 0.128], ["Mo", 0.8137, 0.4913, 0.0655], ["Se", 0.4809, 0.1579, 0.0022], ["Se", 0.4818, 0.1587, 0.1276], ["Mo", 0.982, 0.8249, 0.0663], ["Se", 0.6477, 0.4913, 0.0023], ["Se", 0.6461, 0.4902, 0.1285], ["Mo", 0.9798, 0.3243, 0.0642], ["Se", 0.6486, 0.9918, 0.0022], ["Se", 0.6477, 0.9918, 0.1284], ["O", 0.1109, 0.2883, 0.5105], ["O", 0.5755, 0.4386, 0.6125], ["Hf", 0.0942, 0.1923, 0.4457], ["Hf", 0.2793, 0.826, 0.6181], ["O", 0.562, 0.4525, 0.503], ["Hf", 0.2557, 0.6729, 0.4507], ["Hf", 0.7034, 0.1149, 0.4475], ["O", 0.2996, 0.6051, 0.2212], ["O", 0.0792, 0.7237, 0.6144], ["Hf", 0.7258, 0.8006, 0.4235], ["O", 0.3311, 0.7306, 0.6788], ["O", 0.5318, 0.6521, 0.5736], ["O", 0.292, 0.8091, 0.2856], ["O", 0.4582, 0.0732, 0.3501], ["O", 0.3055, 0.2995, 0.4406], ["Hf", 0.1356, 0.6968, 0.3297], ["O", 0.01, 0.7374, 0.2773], ["Hf", 0.1031, 0.1006, 0.6468], ["O", 0.9055, 0.2858, 0.7251], ["O", 0.5321, 0.2106, 0.5549], ["Mg", 0.9622, 0.7815, 0.6568], ["Mg", 0.8892, 0.1005, 0.7366], ["O", 0.6064, 0.0351, 0.5234], ["O", 0.8939, 0.7963, 0.4076], ["O", 0.7988, 0.4405, 0.6597], ["Mg", 0.7955, 0.0186, 0.3129], ["O", 0.1453, 0.0755, 0.3947], ["O", 0.1514, 0.5181, 0.3273], ["Hf", 0.3089, 0.5227, 0.2849], ["O", 0.9437, 0.5281, 0.3507], ["O", 0.0225, 0.5577, 0.7913], ["Hf", 0.0868, 0.9012, 0.4385], ["Hf", 0.4258, 0.032, 0.5093], ["O", 0.1146, 0.9566, 0.6814], ["O", 0.0371, 0.0127, 0.5825], ["O", 0.9086, 0.9472, 0.894], ["O", 0.5395, 0.1543, 0.45], ["O", 0.75, 0.8478, 0.346], ["Hf", 0.4552, 0.8785, 0.3282], ["O", 0.7621, 0.6276, 0.3244], ["Hf", 0.7284, 0.2503, 0.7027], ["O", 0.3858, 0.8394, 0.4912], ["O", 0.6651, 0.9151, 0.4593], ["O", 0.6458, 0.026, 0.379], ["O", 0.3059, 0.8357, 0.7596], ["O", 0.7852, 0.2949, 0.494], ["O", 0.1327, 0.0034, 0.7932], ["O", 0.5811, 0.6235, 0.401], ["Hf", 0.4258, 0.6352, 0.6367], ["O", 0.2847, 0.0286, 0.4595], ["O", 0.5469, 0.3653, 0.4041], ["O", 0.0649, 0.5563, 0.5321], ["O", 0.0997, 0.8385, 0.3627], ["Hf", 0.0991, 0.3703, 0.684], ["Hf", 0.4809, 0.9071, 0.7168], ["Mg", 0.6473, 0.3509, 0.4726], ["Hf", 0.166, 0.6339, 0.7382], ["O", 0.8213, 0.9214, 0.7748], ["O", 0.5405, 0.7874, 0.7619], ["O", 0.2028, 0.4809, 0.744], ["O", 0.7996, 0.5234, 0.4419], ["Mg", 0.1807, 0.9064, 0.7406], ["O", 0.5478, 0.5966, 0.688], ["Hf", 0.3872, 0.1673, 0.398], ["O", 0.459, 0.7091, 0.3177], ["O", 0.3188, 0.9873, 0.5765], ["O", 0.7939, 0.6723, 0.7099], ["O", 0.042, 0.7203, 0.7213], ["O", 0.8666, 0.2178, 0.3184], ["O", 0.5894, 0.8399, 0.6632], ["O", 0.0801, 0.4807, 0.4395], ["Hf", 0.8877, 0.8898, 0.5414], ["Mg", 0.5225, 0.2711, 0.7671], ["Hf", 0.9893, 0.3592, 0.5058], ["O", 0.5373, 0.27, 0.6904], ["O", 0.8519, 0.9379, 0.6769], ["Mg", 0.7113, 0.2219, 0.562], ["O", 0.5599, 0.1212, 0.7629], ["Hf", 0.5477, 0.8139, 0.5239], ["Hf", 0.8874, 0.6, 0.7682], ["O", 0.6856, 0.1581, 0.6333], ["Hf", 0.4592, 0.4809, 0.4508], ["O", 0.4711, 0.4991, 0.2879], ["O", 0.295, 0.2068, 0.6299], ["O", 0.1188, 0.738, 0.4517], ["O", 0.0656, 0.5228, 0.6709], ["Hf", 0.6453, 0.4803, 0.6812], ["O", 0.7669, 0.297, 0.3898], ["O", 0.9775, 0.7945, 0.5065], ["Hf", 0.6986, 0.7885, 0.7153], ["O", 0.2014, 0.3184, 0.2698], ["Hf", 0.9475, 0.6138, 0.4912], ["O", 0.033, 0.1584, 0.8306], ["Hf", 0.7655, 0.0272, 0.6352], ["O", 0.7054, 0.7366, 0.5005], ["Hf", 0.9549, 0.5153, 0.6063], ["Hf", 0.1456, 0.1788, 0.3234], ["O", 0.1026, 0.2797, 0.3741], ["Hf", 0.9405, 0.9105, 0.825], ["O", 0.8827, 0.7206, 0.8201], ["Hf", 0.4389, 0.169, 0.6226], ["Hf", 0.6656, 0.5826, 0.5603], ["O", 0.9787, 0.0058, 0.3011], ["O", 0.4017, 0.6208, 0.474], ["O", 0.1069, 0.199, 0.7215], ["Mg", 0.5993, 0.657, 0.3251], ["O", 0.8215, 0.7415, 0.598], ["O", 0.3696, 0.2493, 0.226], ["O", 0.2602, 0.4586, 0.6384], ["O", 0.7392, 0.9364, 0.5677], ["O", 0.334, 0.217, 0.3311], ["O", 0.3808, 0.2884, 0.7925], ["O", 0.9659, 0.1776, 0.6444], ["O", 0.7105, 0.4193, 0.755], ["O", 0.4021, 0.9897, 0.6669], ["O", 0.8226, 0.5314, 0.5539], ["O", 0.9143, 0.3353, 0.5797], ["O", 0.6173, 0.0071, 0.284], ["O", 0.9153, 0.209, 0.4403], ["Hf", 0.7474, 0.4725, 0.3668], ["O", 0.3966, 0.7678, 0.5837], ["Hf", 0.9241, 0.8171, 0.3301], ["Hf", 0.9787, 0.3677, 0.3701], ["O", 0.9794, 0.0011, 0.4731], ["O", 0.2996, 0.7567, 0.3833], ["Hf", 0.6651, 0.175, 0.327], ["Mg", 0.4838, 0.3402, 0.2881], ["O", 0.6979, 0.0478, 0.7143], ["O", 0.6477, 0.3376, 0.3073], ["Hf", 0.1914, 0.198, 0.7862], ["H", 0.3273, 0.1549, 0.2178], ["H", 0.2968, 0.2707, 0.2345], ["H", 0.9496, 0.6677, 0.2544], ["H", 0.3114, 0.6941, 0.2254], ["H", 0.0068, 0.1652, 0.8652], ["H", 0.6022, 0.1029, 0.791], ["H", 0.4706, 0.7019, 0.7749], ["H", 0.8681, 0.8933, 0.9241]]}, "structure_after_r2scan": {"lattice_angstrom": [[11.46, 0.0, 0.0], [-5.73, 9.924, 0.0], [0.0, 0.0, 26.27]], "sites_fractional": [["Mo", 0.1049, 0.6226, 0.0653], ["Se", 0.7715, 0.29, 0.002], ["Se", 0.7719, 0.2897, 0.1285], ["Mo", 0.2716, 0.9562, 0.065], ["Se", 0.9384, 0.6232, 0.0021], ["Se", 0.9384, 0.6229, 0.1287], ["Mo", 0.1041, 0.1227, 0.0645], ["Se", 0.7722, 0.7896, 0.0028], ["Se", 0.7711, 0.7892, 0.1283], ["Mo", 0.2714, 0.4577, 0.0642], ["Se", 0.9378, 0.1239, 0.0017], ["Se", 0.9387, 0.1236, 0.1284], ["Mo", 0.4393, 0.7898, 0.065], ["Se", 0.1041, 0.4569, 0.0014], ["Se", 0.1055, 0.4562, 0.1284], ["Mo", 0.4379, 0.2897, 0.0648], ["Se", 0.1053, 0.956, 0.0016], ["Se", 0.1058, 0.9577, 0.1285], ["Mo", 0.6046, 0.6218, 0.0646], ["Se", 0.2712, 0.2897, 0.0012], ["Se", 0.27, 0.2911, 0.1267], ["Mo", 0.7716, 0.9572, 0.0652], ["Se", 0.4391, 0.6239, 0.0012], ["Se", 0.4395, 0.6224, 0.1276], ["Mo", 0.6051, 0.1227, 0.0652], ["Se", 0.2717, 0.7893, 0.002], ["Se", 0.2723, 0.7898, 0.1283], ["Mo", 0.7713, 0.4565, 0.0653], ["Se", 0.4384, 0.1226, 0.0018], ["Se", 0.4384, 0.1229, 0.128], ["Mo", 0.9395, 0.7901, 0.0654], ["Se", 0.605, 0.4555, 0.0015], ["Se", 0.6037, 0.4556, 0.1284], ["Mo", 0.9387, 0.2903, 0.065], ["Se", 0.6054, 0.9567, 0.0018], ["Se", 0.605, 0.9563, 0.1287], ["O", 0.1421, 0.3159, 0.5093], ["O", 0.5829, 0.4366, 0.6113], ["Hf", 0.1118, 0.2029, 0.4483], ["Hf", 0.2967, 0.8408, 0.6166], ["O", 0.5746, 0.4613, 0.5003], ["Hf", 0.2719, 0.6861, 0.4516], ["Hf", 0.7204, 0.1272, 0.448], ["O", 0.2953, 0.6107, 0.222], ["O", 0.0957, 0.7373, 0.6139], ["Hf", 0.7294, 0.8052, 0.4225], ["O", 0.3401, 0.7403, 0.6766], ["O", 0.5402, 0.6574, 0.5723], ["O", 0.3027, 0.8206, 0.2866], ["O", 0.472, 0.084, 0.3489], ["O", 0.3215, 0.3015, 0.4386], ["Hf", 0.1472, 0.7083, 0.3311], ["O", 0.0239, 0.754, 0.2794], ["Hf", 0.1213, 0.1137, 0.6474], ["O", 0.9155, 0.2908, 0.7226], ["O", 0.5485, 0.2226, 0.5526], ["Mg", 0.9889, 0.8138, 0.6498], ["Mg", 0.8941, 0.1048, 0.7406], ["O", 0.6259, 0.05, 0.5228], ["O", 0.908, 0.8256, 0.4104], ["O", 0.8085, 0.4503, 0.6587], ["Mg", 0.8095, 0.0282, 0.3107], ["O", 0.1443, 0.0792, 0.3951], ["O", 0.169, 0.5307, 0.3304], ["Hf", 0.3199, 0.5339, 0.2852], ["O", 0.9563, 0.5356, 0.3475], ["O", 0.0289, 0.5618, 0.7892], ["Hf", 0.1002, 0.9114, 0.4425], ["Hf", 0.4428, 0.0439, 0.5082], ["O", 0.1421, 0.9797, 0.6856], ["O", 0.0365, 0.9773, 0.5946], ["O", 0.9056, 0.9479, 0.8955], ["O", 0.556, 0.1665, 0.4489], ["O", 0.7585, 0.8571, 0.3455], ["Hf", 0.4673, 0.8894, 0.3284], ["O", 0.7794, 0.6433, 0.3264], ["Hf", 0.738, 0.2594, 0.703], ["O", 0.4064, 0.8525, 0.4897], ["O", 0.6821, 0.9271, 0.4592], ["O", 0.6551, 0.0356, 0.3799], ["O", 0.3146, 0.8432, 0.7584], ["O", 0.8038, 0.3114, 0.4934], ["O", 0.135, 0.0084, 0.7961], ["O", 0.5889, 0.6274, 0.3988], ["Hf", 0.4358, 0.645, 0.6353], ["O", 0.3007, 0.0401, 0.4584], ["O", 0.562, 0.3746, 0.402], ["O", 0.081, 0.5678, 0.5342], ["O", 0.1074, 0.8422, 0.367], ["Hf", 0.1083, 0.3781, 0.6818], ["Hf", 0.4899, 0.916, 0.7159], ["Mg", 0.6644, 0.3632, 0.4709], ["Hf", 0.1723, 0.6407, 0.7364], ["O", 0.8223, 0.9204, 0.7765], ["O", 0.5453, 0.7908, 0.7598], ["O", 0.2116, 0.4891, 0.7415], ["O", 0.8139, 0.5377, 0.439], ["Mg", 0.1869, 0.9122, 0.7444], ["O", 0.5564, 0.6041, 0.6841], ["Hf", 0.403, 0.1777, 0.3979], ["O", 0.4699, 0.7191, 0.3172], ["O", 0.3338, 0.0003, 0.5742], ["O", 0.7948, 0.6757, 0.7139], ["O", 0.0487, 0.7297, 0.7205], ["O", 0.8827, 0.2267, 0.3201], ["O", 0.6003, 0.85, 0.6622], ["O", 0.0809, 0.4964, 0.441], ["Hf", 0.8984, 0.891, 0.5428], ["Mg", 0.53, 0.2791, 0.7665], ["Hf", 0.0074, 0.3714, 0.508], ["O", 0.5441, 0.2785, 0.6898], ["O", 0.8618, 0.9488, 0.6795], ["Mg", 0.7278, 0.2374, 0.5618], ["O", 0.5666, 0.129, 0.7628], ["Hf", 0.5679, 0.8271, 0.5248], ["Hf", 0.8955, 0.6088, 0.7674], ["O", 0.7025, 0.1709, 0.633], ["Hf", 0.4691, 0.4862, 0.4488], ["O", 0.4825, 0.5086, 0.287], ["O", 0.3064, 0.2171, 0.6233], ["O", 0.1376, 0.7534, 0.4556], ["O", 0.0732, 0.5302, 0.6702], ["Hf", 0.6555, 0.488, 0.6803], ["O", 0.7826, 0.3079, 0.39], ["O", 0.9795, 0.7917, 0.506], ["Hf", 0.7062, 0.7944, 0.7148], ["O", 0.2117, 0.3297, 0.272], ["Hf", 0.9605, 0.6153, 0.4894], ["O", 0.0269, 0.1613, 0.8268], ["Hf", 0.7798, 0.0385, 0.636], ["O", 0.7155, 0.7475, 0.5008], ["Hf", 0.9664, 0.5291, 0.6059], ["Hf", 0.1559, 0.1911, 0.3257], ["O", 0.1209, 0.2969, 0.3772], ["Hf", 0.9429, 0.9133, 0.8265], ["O", 0.8963, 0.7273, 0.8216], ["Hf", 0.4545, 0.1849, 0.62], ["Hf", 0.6707, 0.5835, 0.5601], ["O", 0.9904, 0.0187, 0.3015], ["O", 0.4108, 0.6244, 0.4712], ["O", 0.1154, 0.2052, 0.7206], ["Mg", 0.6117, 0.6676, 0.3234], ["O", 0.8216, 0.736, 0.5994], ["O", 0.3813, 0.2586, 0.226], ["O", 0.2696, 0.4691, 0.6362], ["O", 0.7551, 0.946, 0.5685], ["O", 0.3429, 0.2245, 0.3318], ["O", 0.3832, 0.2909, 0.7909], ["O", 0.9827, 0.1848, 0.6395], ["O", 0.7204, 0.424, 0.754], ["O", 0.4225, 0.003, 0.6639], ["O", 0.8319, 0.5357, 0.5516], ["O", 0.93, 0.3479, 0.5807], ["O", 0.6322, 0.0178, 0.2843], ["O", 0.9314, 0.2146, 0.4442], ["Hf", 0.761, 0.4825, 0.3649], ["O", 0.4144, 0.7834, 0.5821], ["Hf", 0.9396, 0.8345, 0.3329], ["Hf", 0.9943, 0.3803, 0.3708], ["O", 0.0172, 0.0223, 0.4844], ["O", 0.3131, 0.7696, 0.3842], ["Hf", 0.6795, 0.1849, 0.3276], ["Mg", 0.4936, 0.348, 0.2885], ["O", 0.7064, 0.0562, 0.7149], ["O", 0.6604, 0.3466, 0.3063], ["Hf", 0.1947, 0.2026, 0.7861], ["H", 0.3384, 0.1621, 0.2224], ["H", 0.3091, 0.2802, 0.2346], ["H", 0.9581, 0.6819, 0.2586], ["H", 0.3043, 0.6986, 0.2282], ["H", 0.9961, 0.1746, 0.8592], ["H", 0.6053, 0.1094, 0.792], ["H", 0.4771, 0.7086, 0.7753], ["H", 0.8541, 0.888, 0.9228]]}, "definitions": "The barrier for holes is the channel's valence edge less the insulator's, and that for electrons is the insulator's conduction edge less the channel's. By our own rule, the glass's valence edge passes over one filled level for every 20 anions, which in oxides usually puts it 0.2 to 0.7 eV under the highest, and with nitrogen can put it further. Its conduction edge passes over up to as many empty levels that are spread over fewer than ten atoms.", "run_times": ["r²SCAN and HSE06 on the channel in our DFT code, 2 runs (3 to 12 atoms): 10 to 58 s each on 16 vCPUs (AMD EPYC).", "melt, quench and vibrations of the glass with PET-MAD, 6 runs (98 atoms): 1,162 to 2,651 s each on 4 vCPUs (AMD EPYC, Intel Xeon).", "r²SCAN relaxation of the glass in our DFT code, 6 runs (98 atoms): 187 to 298 s each on 16 vCPUs (AMD EPYC).", "levels of the glass in our DFT code, once with HSE06 and twice with dielectric-dependent PBE0, 6 runs (98 atoms): 358 to 426 s each on 16 vCPUs (AMD EPYC).", "melt and quench of the film with PET-MAD, 16 runs (138 atoms): 1,072 to 2,748 s each on 4 vCPUs (AMD EPYC, Intel Xeon).", "relaxation of the sheet on the film with PET-MAD and D3, 16 runs (174 atoms): 331 to 861 s each on 4 vCPUs (AMD EPYC, Intel Xeon).", "r²SCAN+rVV10 relaxation of the stack in our DFT code, 16 runs (174 atoms): 94 to 286 s each on 16 vCPUs (AMD EPYC, Intel Xeon)."]}